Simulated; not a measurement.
{"material": "amorphous SiO₂/largely crystalline HfO₂ with an oxide layer of 50% Ge and 50% Nb", "family": "dipole layers between amorphous silica and largely crystalline hafnia", "design": {"dopant": "Nb", "codopant": "Ge", "share": 50}, "added_cations_1e14_per_cm2": {"Ge": 3.63, "Nb": 3.63}, "method": "Learned potentials made this structure. NEP89 quenched the two films, and PET-MAD relaxed them, and then, with every mass set to 25 u, melted the middle of the stack at 5000 K, held it at 3200 K for 4.5 ps, cooled it to 1400 K in 9 ps and then to 100 K, and relaxed it. r²SCAN at 500 eV (PAW, Γ point, dipole correction) then relaxed it for up to 12 steps, towards 0.12 eV/Å. Atoms tagged 0 stayed where the potentials put them, and those tagged 2 moved as one body. The undoped stacks' and crystalline oxides' values were calculated beforehand in the DFT code, with the same PAW files. A threshold shift is the vacuum step of a blank, which is the same stack with a layer of HfO₂, less this stack's.", "check_against_measurements": "This method missed its check: for six elements, differences between mean shifts were 0.32 V off, where 0.25 was allowed and predicting no change gives 0.44. That supports a large change's direction, and not its size. The other quantities are unchecked. No measured shift was compared for Ge. No measured shift was compared for Nb.", "limits": "There is no silicon channel, gate metal or fixed charge, and the layer was put at the interface by hand. The potentials have no explicit long-range electrostatics. PET-MAD's energies favour large dipoles more than r²SCAN's do, so it probably exaggerates differences between layers. The slab's free faces can set its gap. The melt's height is fixed by an assumed volume for each oxide, which the added thickness mostly repeats.", "note": "This is one small glass. Its step scatters from glass to glass by 0.6 to 1.2 V, depending on the layer, so only the mean of many is a prediction. A state's shares are as the DFT code divides it among the atoms, and another division would give other shares.", "zero_of_the_shifts": "The blank only adds HfO₂ to HfO₂, which should shift nothing, yet its vacuum step lies 0.26 ± 0.05 V from that of the stack with no layer, for an unknown cause. So the zero of these shifts is unsure by about that much, and those from the blank were mostly more negative than the measured ones. This layer's mean shift is negative from the blank and positive from the stack with no layer, so the calculation doesn't show which way it moves a threshold.", "threshold_shift_of_all_cells_V": {"mean": -0.135, "standard_error": 0.064, "cells": 125, "mean_from_the_stack_with_no_layer": 0.124}, "r2SCAN": {"vacuum_step_hafnia_less_silica_eV": -1.134, "slab_gap_eV": 3.545, "highest_filled_state_shares": {"Si": 0.0, "O": 0.95, "Hf": 0.04, "Ge": 0.0, "Nb": 0.0}, "lowest_empty_state_shares": {"Si": 0.02, "O": 0.32, "Hf": 0.01, "Ge": 0.02, "Nb": 0.63}, "threshold_shift_V": -0.406, "largest_force_left_eV_per_angstrom": 0.118, "dopants": {"Ge": {"effective_coordination_number": 4.06, "oxygen_bond_angstrom": 1.783, "share_of_its_oxygens_on_Si": 0.12, "share_of_its_oxygens_on_Hf": 0.71}, "Nb": {"effective_coordination_number": 4.07, "oxygen_bond_angstrom": 1.886, "share_of_its_oxygens_on_Si": 0.29, "share_of_its_oxygens_on_Hf": 0.53}}, "Si_O_Si_bridges": 44, "oxygens_on_one_Si": 8, "O_O_bonds": 0}, "structure_from_the_learned_potentials": {"cell_angstrom": [10.5, 10.5, 30.0], "elements": "Si O Si O O O O Si Si Si O Si Si O O O O O Si O O O Si Si O O Si O O Si Si O Si O O O O O Si O O Si O O O O O Si Si O O O O Si Si O O O O O O Si Si O O O O Si O Si O O O Hf Hf O Hf Hf O Hf Hf O O O O O O O O O Hf Hf Hf O O O O O O O Hf Hf Hf Hf O O O O Hf O O O Hf O O Hf O O O O O Hf O O O O O Hf O O O O Hf O Hf Hf Hf Hf O O O O O Hf Ge O Nb Ge Ge O O O O Ge O Nb Nb O O O O O Nb O O O O O O O", "tags": "11111001000011011001110101010110000100111000010100101100000111001011101122211121121121111122211112121112121211111212221211212212111211111211122111111111111111111111111111", "positions_angstrom": [[6.502, 6.94, 9.811], [8.332, 0.417, 16.41], [2.334, 5.053, 11.689], [1.702, 10.286, 15.786], [7.221, 0.321, 9.955], [4.228, 0.771, 6.152], [3.615, 0.023, 8.507], [0.177, 5.108, 9.734], [8.544, 1.323, 6.268], [1.654, 8.799, 6.772], [7.317, 7.693, 6.249], [6.32, 3.353, 6.304], [7.232, 5.446, 12.45], [7.045, 2.987, 10.223], [10.498, 6.438, 8.693], [6.58, 5.884, 11.05], [9.279, 4.327, 9.96], [3.289, 8.769, 6.603], [4.272, 9.977, 7.122], [7.111, 8.289, 10.451], [4.145, 10.132, 14.077], [8.144, 4.122, 12.302], [1.027, 1.058, 5.984], [5.73, 3.12, 9.285], [3.034, 5.487, 8.169], [4.441, 2.392, 9.94], [7.544, 6.204, 6.892], [6.111, 4.975, 13.54], [8.376, 9.32, 8.132], [5.046, 0.499, 13.013], [8.452, 3.324, 10.942], [3.107, 3.1, 7.278], [0.102, 6.146, 7.114], [7.594, 2.522, 5.72], [7.888, 10.376, 5.852], [9.288, 2.031, 11.454], [9.104, 5.886, 6.585], [1.35, 9.315, 8.314], [3.21, 2.073, 10.955], [9.862, 0.04, 9.979], [0.843, 5.494, 11.167], [2.081, 4.222, 7.814], [1.308, 1.248, 7.589], [0.946, 4.78, 6.806], [2.177, 1.953, 5.205], [2.521, 3.418, 11.636], [8.712, 1.345, 7.912], [7.096, 9.731, 11.169], [7.343, 9.203, 6.852], [6.665, 4.953, 6.312], [7.467, 8.033, 17.734], [1.139, 9.95, 5.725], [5.738, 9.944, 11.989], [4.134, 5.756, 9.302], [8.544, 0.18, 9.036], [5.803, 9.532, 7.244], [6.145, 2.661, 7.783], [0.892, 7.412, 6.464], [7.179, 6.339, 8.471], [4.526, 7.342, 14.46], [1.209, 3.955, 9.152], [9.68, 0.458, 11.553], [2.012, 0.276, 8.7], [4.918, 3.121, 5.467], [3.456, 5.666, 10.738], [10.025, 1.533, 5.623], [2.112, 1.116, 10.15], [3.031, 6.64, 14.428], [5.269, 4.641, 9.107], [3.613, 2.255, 5.978], [4.948, 7.161, 9.34], [8.419, 10.042, 12.086], [1.965, 9.65, 22.946], [8.971, 7.979, 24.076], [0.232, 5.542, 22.468], [0.479, 6.235, 20.55], [8.995, 2.656, 21.827], [8.916, 2.508, 17.794], [8.98, 4.552, 22.973], [1.731, 8.355, 17.037], [5.381, 7.931, 20.302], [7.222, 6.734, 24.204], [10.291, 8.9, 17.255], [7.189, 1.094, 21.592], [5.469, 1.586, 23.65], [3.256, 1.376, 17.783], [3.625, 8.943, 20.754], [7.035, 1.692, 18.205], [2.498, 4.684, 18.472], [5.115, 1.796, 19.809], [3.712, 0.251, 23.483], [7.213, 0.25, 23.495], [5.468, 7.987, 24.07], [3.767, 6.227, 20.525], [3.711, 3.63, 21.429], [2.029, 7.197, 18.674], [3.811, 8.764, 16.871], [3.724, 9.173, 24.786], [5.367, 9.797, 19.215], [8.972, 1.582, 23.666], [0.187, 0.387, 19.677], [1.14, 4.585, 15.779], [3.543, 0.322, 19.733], [3.732, 5.545, 22.466], [5.387, 0.791, 16.372], [1.971, 1.586, 23.648], [7.116, 6.332, 20.429], [1.96, 7.08, 22.269], [7.199, 5.896, 18.374], [3.753, 1.048, 21.684], [9.197, 1.988, 19.734], [8.827, 9.923, 19.273], [1.976, 2.635, 21.851], [5.482, 4.559, 22.963], [8.076, 4.164, 18.327], [0.211, 0.248, 23.493], [5.462, 7.079, 22.264], [3.721, 6.732, 24.207], [1.893, 1.57, 20.092], [0.217, 9.168, 24.795], [5.33, 4.286, 18.632], [7.048, 0.29, 19.726], [7.211, 9.172, 24.795], [7.559, 2.734, 15.696], [1.981, 4.556, 22.965], [0.222, 6.728, 24.213], [7.219, 3.617, 21.428], [7.237, 5.543, 22.466], [0.236, 3.635, 21.419], [0.0, 4.009, 17.408], [7.128, 8.876, 20.758], [5.47, 9.652, 22.934], [5.129, 2.332, 17.802], [1.886, 9.737, 18.901], [0.556, 5.62, 18.573], [8.872, 7.951, 20.305], [5.452, 2.652, 21.832], [1.968, 7.982, 24.075], [9.18, 6.583, 18.813], [0.799, 6.445, 16.75], [0.044, 1.041, 21.67], [8.974, 7.076, 22.268], [8.965, 9.646, 22.949], [1.873, 7.993, 20.46], [1.761, 1.31, 16.753], [10.39, 5.179, 14.349], [4.851, 8.986, 15.396], [9.604, 6.691, 13.991], [6.891, 0.924, 15.496], [0.173, 7.864, 13.204], [6.825, 5.571, 16.319], [9.734, 9.747, 14.743], [3.936, 1.36, 12.229], [4.008, 5.425, 18.916], [2.087, 7.964, 14.865], [0.768, 9.49, 14.015], [6.361, 4.196, 15.274], [2.579, 5.873, 13.067], [5.161, 6.81, 18.552], [8.889, 7.372, 15.439], [8.197, 6.625, 12.962], [2.918, 5.495, 15.536], [8.577, 8.876, 16.534], [1.695, 2.65, 15.662], [0.142, 8.958, 20.677], [6.7, 9.314, 15.323], [0.49, 0.139, 12.477], [4.898, 3.494, 16.041], [0.282, 1.29, 17.747], [6.254, 1.274, 13.818]]}, "structure_after_r2SCAN": {"cell_angstrom": [10.5, 10.5, 30.0], "elements": "Si O Si O O O O Si Si Si O Si Si O O O O O Si O O O Si Si O O Si O O Si Si O Si O O O O O Si O O Si O O O O O Si Si O O O O Si Si O O O O O O Si Si O O O O Si O Si O O O Hf Hf O Hf Hf O Hf Hf O O O O O O O O O Hf Hf Hf O O O O O O O Hf Hf Hf Hf O O O O Hf O O O Hf O O Hf O O O O O Hf O O O O O Hf O O O O Hf O Hf Hf Hf Hf O O O O O Hf Ge O Nb Ge Ge O O O O Ge O Nb Nb O O O O O Nb O O O O O O O", "tags": "11111001000011011001110101010110000100111000010100101100000111001011101122211121121121111122211112121112121211111212221211212212111211111211122111111111111111111111111111", "positions_angstrom": [[6.448, 6.931, 9.796], [7.73, 0.289, 16.553], [2.248, 5.058, 11.686], [1.048, 10.136, 15.865], [7.149, 0.305, 9.869], [4.228, 0.771, 6.152], [3.615, 0.023, 8.507], [0.132, 5.094, 9.72], [8.544, 1.323, 6.268], [1.654, 8.799, 6.772], [7.317, 7.693, 6.249], [6.32, 3.353, 6.304], [6.879, 5.319, 12.466], [6.991, 2.968, 10.216], [10.498, 6.438, 8.693], [6.425, 5.865, 11.023], [9.223, 4.334, 9.964], [3.289, 8.769, 6.603], [4.272, 9.977, 7.122], [7.043, 8.28, 10.444], [3.784, 9.902, 13.922], [7.974, 4.145, 12.296], [1.027, 1.058, 5.984], [5.679, 3.096, 9.284], [3.034, 5.487, 8.169], [4.403, 2.348, 9.952], [7.544, 6.204, 6.892], [5.701, 4.662, 13.393], [8.376, 9.32, 8.132], [4.744, 0.325, 12.971], [8.371, 3.359, 10.953], [3.107, 3.1, 7.278], [0.102, 6.146, 7.114], [7.594, 2.522, 5.72], [7.888, 10.376, 5.852], [9.202, 2.073, 11.49], [9.104, 5.886, 6.585], [1.35, 9.315, 8.314], [3.132, 2.073, 10.936], [9.782, 0.042, 10.064], [0.771, 5.495, 11.146], [2.081, 4.222, 7.814], [1.308, 1.248, 7.589], [0.946, 4.78, 6.806], [2.177, 1.953, 5.205], [2.466, 3.434, 11.581], [8.712, 1.345, 7.912], [6.922, 9.75, 11.102], [7.343, 9.203, 6.852], [6.665, 4.953, 6.312], [6.73, 7.878, 17.788], [1.139, 9.95, 5.725], [5.515, 9.928, 11.854], [4.092, 5.755, 9.336], [8.544, 0.18, 9.036], [5.803, 9.532, 7.244], [6.145, 2.661, 7.783], [0.892, 7.412, 6.464], [7.179, 6.339, 8.471], [4.043, 7.246, 14.688], [1.177, 3.952, 9.134], [9.481, 0.483, 11.616], [2.012, 0.276, 8.7], [4.918, 3.121, 5.467], [3.382, 5.722, 10.768], [10.025, 1.533, 5.623], [2.048, 1.109, 10.131], [2.562, 6.554, 14.534], [5.198, 4.611, 9.133], [3.613, 2.255, 5.978], [4.906, 7.155, 9.295], [8.17, 10.122, 12.089], [1.129, 9.415, 22.946], [8.135, 7.743, 24.076], [-0.604, 5.307, 22.468], [-0.278, 5.978, 20.546], [8.155, 2.422, 21.83], [8.176, 2.375, 17.803], [8.145, 4.317, 22.973], [1.09, 8.221, 17.095], [4.571, 7.727, 20.313], [6.386, 6.498, 24.204], [9.641, 8.771, 17.416], [6.372, 0.887, 21.602], [4.633, 1.351, 23.65], [2.542, 1.204, 17.816], [2.824, 8.726, 20.792], [6.254, 1.528, 18.205], [1.69, 4.535, 18.246], [4.344, 1.612, 19.814], [2.876, 0.016, 23.483], [6.377, 0.015, 23.495], [4.633, 7.752, 24.07], [2.953, 5.961, 20.497], [2.874, 3.402, 21.444], [1.316, 7.014, 18.713], [3.146, 8.721, 16.928], [2.888, 8.938, 24.786], [4.561, 9.606, 19.245], [8.136, 1.347, 23.666], [-0.608, 0.179, 19.668], [0.609, 4.456, 15.923], [2.764, 0.133, 19.76], [2.896, 5.31, 22.466], [4.731, 0.593, 16.322], [1.135, 1.351, 23.648], [6.28, 6.156, 20.406], [1.124, 6.844, 22.269], [6.4, 5.727, 18.343], [2.947, 0.84, 21.696], [8.394, 1.785, 19.737], [8.005, 9.733, 19.29], [1.14, 2.411, 21.871], [4.646, 4.324, 22.963], [7.278, 4.001, 18.363], [-0.625, 0.013, 23.493], [4.626, 6.844, 22.264], [2.885, 6.496, 24.207], [1.085, 1.367, 20.11], [-0.619, 8.933, 24.795], [4.477, 4.111, 18.557], [6.232, 0.12, 19.724], [6.375, 8.936, 24.795], [6.974, 2.578, 15.784], [1.145, 4.321, 22.965], [-0.614, 6.492, 24.213], [6.385, 3.409, 21.426], [6.401, 5.308, 22.466], [-0.602, 3.397, 21.449], [-0.775, 3.896, 17.419], [6.295, 8.702, 20.791], [4.634, 9.416, 22.934], [4.386, 2.177, 17.788], [1.14, 9.562, 18.938], [-0.285, 5.515, 18.55], [8.017, 7.786, 20.312], [4.619, 2.433, 21.844], [1.132, 7.747, 24.075], [8.378, 6.405, 18.833], [0.114, 6.358, 16.753], [-0.786, 0.799, 21.667], [8.138, 6.84, 22.268], [8.129, 9.411, 22.949], [1.069, 7.788, 20.496], [1.044, 1.164, 16.807], [9.914, 5.05, 14.439], [4.279, 8.964, 15.508], [9.077, 6.55, 14.166], [6.327, 0.752, 15.579], [-0.4, 7.712, 13.315], [6.148, 5.372, 16.267], [9.13, 9.598, 14.834], [3.734, 1.327, 12.237], [3.168, 5.278, 18.829], [1.553, 7.846, 14.911], [0.179, 9.341, 14.11], [5.763, 3.984, 15.208], [2.379, 5.807, 13.108], [4.352, 6.642, 18.526], [8.329, 7.213, 15.609], [7.625, 6.524, 13.209], [2.352, 5.404, 15.622], [7.942, 8.724, 16.652], [1.05, 2.508, 15.731], [-0.676, 8.734, 20.657], [6.156, 9.179, 15.427], [0.182, 0.082, 12.634], [4.293, 3.256, 15.937], [-0.437, 1.167, 17.781], [5.886, 1.087, 13.87]]}, "run_times": ["melt and quench of 2 cells with the learned potential PET-MAD, 64 runs (170 atoms): 2,487 to 5,472 s each on 4 vCPUs (AMD EPYC, Intel Xeon).", "r²SCAN relaxation, 128 runs (170 atoms): 121 to 1,749 s each on 16 vCPUs (AMD EPYC, Intel Xeon).", "HSE06 single point, 4 runs (170 atoms): 461 to 986 s each on 16 vCPUs (AMD EPYC, Intel Xeon)."]}